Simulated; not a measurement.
{"formula": "Ba2As6O11", "space_group": "P1", "property": "lattice thermal conductivity", "of": {"temperature_K": 300}, "method": {"name": "the phonons' Boltzmann equation with three-phonon, four-phonon and isotope scattering, and wave-like tunnelling between branches, on forces from r²SCAN", "program": "The DFT code, phono3py 4.13 and FourPhonon 1.3, with our own scripts for the force constants", "known_error": "In our tests near 300 K, some in PBEsol, crystals that were too anharmonic for this method or had imaginary modes came out at 0.3 to 4 times the measured value."}, "notes": ["The crystal is taken as perfectly ordered, and any mixing of its elements on one kind of site, as in a solid solution, would usually lower the conductivity, and greatly if their masses differ widely.", "An element's sites are numbered in the order in which the structure lists them.", "Wavevectors q are in the reciprocal axes of the conventional cell.", "The remaining notes are on the crystal's structure and ground state.", "The gap in r²SCAN is typically 20 to 30% too narrow, by our tests."], "caution": "Some of these results are doubtful; see the notes after them.", "structure": {"cell": {"a": 5.278, "b": 7.129, "c": 9.105, "alpha": 71.04, "beta": 86.42, "gamma": 82.83}, "sites": [["Ba", "1a", 0, 0, 0], ["Ba", "1a", 0.4692, 0.6168, 0.8624], ["As", "1a", 0.0404, 0.897, 0.5439], ["As", "1a", 0.4887, 0.7026, 0.3467], ["As", "1a", 0.499, 0.1804, 0.2658], ["As", "1a", 0.507, 0.166, 0.7059], ["As", "1a", 0.969, 0.4379, 0.1805], ["As", "1a", 0.9818, 0.4286, 0.6164], ["O", "1a", 0.1142, 0.9579, 0.7], ["O", "1a", 0.2365, 0.71, 0.2395], ["O", "1a", 0.2379, 0.2655, 0.1332], ["O", "1a", 0.2361, 0.3325, 0.7545], ["O", "1a", 0.3532, 0.7672, 0.5164], ["O", "1a", 0.5249, 0.9853, 0.881], ["O", "1a", 0.597, 0.9484, 0.2354], ["O", "1a", 0.7231, 0.3052, 0.1222], ["O", "1a", 0.7378, 0.3207, 0.753], ["O", "1a", 0.9052, 0.6612, 0.6535], ["O", "1a", 0.964, 0.62, 0.0066]], "relaxed_in": "r²SCAN", "starting_structure": "a calculated one from the Alexandria database"}, "values": {"conductivity_W_per_m_K": null}, "ground_state": {"method": "r²SCAN", "program": "dft", "energy_above_hull_meV_per_atom": 0, "magnetic_order": "none"}, "notes_on_the_results": {"notes": ["The conductivity isn't settled, since at 300 K the calculated widths of its phonons are on average 9.3% of their frequencies, and we trust this perturbation theory only up to 8%. Without four-phonon scattering, whose calculated rates are unsure once they are so high, the mean width would be 4.6%. The fitted force constants give no imaginary phonon.", "The solution itself came to 0.63 W/(m K), as a mean over directions. That and the figures below may be far off, and count as no values. In our tests, crystals that were too anharmonic mostly came out at 0.4 to 0.9 times their measured conductivities, but CuI at 4 times. The force constants were fitted to the forces in 296 randomly displaced supercells, with Born charges found by perturbation theory with r²SCAN.", "By direction, the solution came to 0.91 W/(m K) along a, 0.61 along b and 0.39 along c, and its principal values are 0.38, 0.58 and 0.94. The lowest lies 4° from c.", "The heat capacity is 1.94 MJ/(m³ K). In displacements as large as classical thermal motion's, the cubic forces are 17% of the harmonic ones. The strongest bonds set that figure, which says little of a loosely held atom. Over all the modes, most of which carry little heat, the phonons' widths are on average 9.3% of their frequencies, and would be 4.6% without four-phonon scattering. Four-phonon collisions make 36% of the scattering of those that carry the heat.", "Half of the heat is carried by phonons below 59 cm⁻¹, and nine tenths below 587, in a spectrum that reaches 848 and whose widest gap runs from 370 to 429. Half is carried by free paths of over 1.1 nm, in modes that hold 2.6% of the heat capacity. Half is carried by phonons that are faster than 1.6 km/s, and half by those that live longer than 0.79 ps. These medians follow whichever modes still carry the heat, so more scattering can raise them. Those figures are of the mean over directions. In the worst one, half of the heat is carried by modes that hold 0.23% of the heat capacity, and the carriers' velocities have a median component that way of 1.2 km/s, and their lifetimes a median of 2.1 ps. In the best, those are 3.1%, 1.3 km/s and 0.67 ps.", "By frequency, in steps of 100 cm⁻¹ from zero, the shares of the heat are 59, 15, 5, 4, 4, 4 and 8%, with 1% above 700. By branch, counted from the lowest at each wavevector, the first 6 carry 13, 21, 12, 5, 1 and 1%, and the other 51 together 47%.", "These are the 8 modes with the largest shares of the heat on this mesh of 385 wavevectors, each with its number of equivalent wavevectors, its frequency, speed and lifetime, and their joint share: branch 3 at q = (0, 0, 1/5), ×2, 22 cm⁻¹, 2.7 km/s, 7.5 ps, 2.9%; branch 2 at q = (1/11, −1/7, 0), ×2, 22 cm⁻¹, 2.5 km/s, 8.1 ps, 1.9%; branch 2 at q = (0, 1/7, 0), ×2, 16 cm⁻¹, 2.7 km/s, 5.4 ps, 1.9%; branch 3 at q = (1/11, 0, −1/5), ×2, 35 cm⁻¹, 3.4 km/s, 3.8 ps, 1.8%; branch 2 at q = (0, 0, 1/5), ×2, 14 cm⁻¹, 1.9 km/s, 9.6 ps, 1.8%; branch 2 at q = (0, 1/7, 1/5), ×2, 18 cm⁻¹, 2.1 km/s, 8.1 ps, 1.8%; branch 2 at q = (1/11, 0, 0), ×2, 14 cm⁻¹, 2.6 km/s, 6.5 ps, 1.7%; branch 1 at q = (0, 1/7, 0), ×2, 11 cm⁻¹, 1.6 km/s, 11 ps, 1.4%. The modes nearest Γ also stand for the longer waves that the mesh misses, so their shares, and those of the lowest frequencies, depend on the mesh. The four-phonon rates are sampled at random, so the lifetime and share of a mode that is scattered mostly that way can be far off.", "It would be 42% higher without four-phonon scattering, the same with one isotope of each element, and the same by relaxation times. Tunnelling between modes gives 59% of it, or 0.37 W/(m K), which is left out of the shares of the heat above. Our own correction for the longest sound waves, which phono3py's mesh samples poorly, gives 5% of the conductivity. In grains of 100 nm, whose walls scatter every phonon, it is 0.62 W/(m K), or 98% as much. That includes 0.37 W/(m K) of tunnelling, which was calculated again with the walls' scattering added to the modes' widths. Of the heat in those grains, tunnelling aside, half is carried below 69 cm⁻¹ and nine tenths below 592, and the lowest three branches carry 42%. With tunnelling, the conductivity within such a grain is 0.90 W/(m K) along a, 0.60 along b and 0.37 along c. Tunnelling isn't calculated again for the mean values without four-phonon scattering and with one isotope of each element, but is held at 0.37 W/(m K).", "By the fitted force constants, the lowest optical mode at Γ is 41 cm⁻¹, with 38% of its kinetic energy on O (19% on O2), 32% on Ba (28% on Ba2) and 30% on As (13% on As2); and the lowest mode of the waves that double the cell, at q = (0, 0, 1/2), is 23 cm⁻¹, with 47% of its kinetic energy on As (12% on As4), 34% on Ba (19% on Ba2 and 15% on Ba1) and 19% on O. Under 40 cm⁻¹ the fit can be off by tens of cm⁻¹, and can hide a weak instability. A mode can be low because its atoms are heavy, so these shares needn't show which atom is held most loosely.", "At 300 K its phonons are strongly damped. Heat then also shifts their frequencies, which is left out, and can change the value by a third or more.", "A separate calculation of its harmonic spectrum, by frozen waves, found no imaginary mode at its own wavevectors."]}, "run_times": {"this_property": ["Drawing of randomly displaced supercells: 5 s on 4 vCPUs (AMD EPYC).", "r²SCAN single point, 230 runs: from 5 s (57 atoms, 6 k-points) to 30 s (95 atoms, 4 k-points) on 16 vCPUs, summing to 51 min.", "r²SCAN single point, 70 runs: from 16 s to 32 s (both of those: 57 atoms, 4 k-points) on 4 vCPUs (Intel Xeon), summing to 27 min.", "r²SCAN DFPT permittivity and Born charges with their ground state (19 atoms, 36 k-points, further k-points of its own for the field's response): 24 s on 16 vCPUs (Intel Xeon).", "phono3py and FourPhonon, phonon Boltzmann transport with three-phonon scattering and randomly sampled four-phonon processes, after a fit of force constants to given forces (19 atoms, 385 three-phonon q-points): 44 min on 32 vCPUs (AMD EPYC).", "Together these used 39 vCPU-hours."]}}